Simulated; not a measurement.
{"property": "capture of carriers at a defect's level", "host": "monoclinic HfO₂", "formula": "HfO2", "space_group": "P2_1/c", "defect": "Nb on a site of Hf next to an interstitial F", "symbol": "Nb_Hf–F_i", "level": "(+1/0)", "series": ["Capture at the levels of Nb_Hf–F_i in monoclinic HfO₂", "Capture at the (+1/0) level of Nb_Hf in monoclinic HfO₂, alone and with a neighbouring defect", "Capture at the (+1/0) level of F_i in monoclinic HfO₂, alone and with a neighbouring defect"], "method": "Every value is calculated by DFT, and not measured, in our plane-wave PAW DFT code. Each is under its method's name: the screened hybrid HSE06; DD-r²SCAN, which is r²SCAN with a share of 1/ε∞ = 0.22 of unscreened exact exchange; the middle-range hybrid HISS; or plain r²SCAN, whose gap is too narrow. The cell has 144 sites, on r²SCAN's lattice, with one mean-value k-point and smooth cutoffs centred on 510 eV (HSE06 and HISS) and 570 eV (DD-r²SCAN and r²SCAN). Each charge's start came from a search of many sites, shapes and spins in r²SCAN and HSE06, on an earlier build. HSE06 relaxed those starts. To find two states that a downhill path joins, one charge's structure is then given the other charge and relaxed. Each method relaxed both states at those spins, and followed each along the line through the minima, with closed shells kept unpolarised. Lower electronic states were searched for at both minima's structures, and not at the other points. The points take a looser SCF tolerance than the default, which moved a test's energy by under 0.2 meV. Where the carrier leaves its orbital on the defect, the difference of the two curves is extended as a straight line. Levels have Kumagai and Oba's correction (Phys. Rev. B 89, 195205), and count from that method's own band edges. The ions beyond the cell are added, as a second vibration that a point charge displaces, to the relaxation energies, Huang–Rhys factors, light, barriers and cross-sections. Cross-sections follow Alkauskas, Yan and Van de Walle (Phys. Rev. B 90, 075202), on each method's anharmonic curves. All take HSE06's electron–phonon coupling with the bands within 26 meV of the edge, uncorrected for the cell's charge, and a point charge's Sommerfeld factor at HSE06's harmonic mean mass. That analysis is by our own code. There is no spin–orbit coupling, dispersion term, vibrational entropy or narrowing of the gap by vibrations.", "lab_check": {"result": "This kind missed most of the marks that were set before it was compared with measurements. Only its levels passed. The figures are HSE06's, mostly for Si, Ge and GaN, and no gate oxide or silicon nitride was checked.", "levels": "Passed in HSE06 and DD-r²SCAN, and missed in the other two. 55 of 57 were found, and missed by 0.13 eV on average (10% of the gap), and by up to 0.67. DD-r²SCAN's missed by 0.13, HISS's by 0.18 and r²SCAN's by 0.28. Differences within a host missed by 0.14 eV, which is 90% of their mean size, though those over 0.2 eV had the right sign in 93% of pairs. The only three in oxides (Ga₂O₃ and ZnO) were all about 0.4 eV too shallow (34 to 71% of their depth). HSE06's gaps of GaN and AlN are 8% too narrow, and the other hybrids' 5 to 16% too wide. Oxides' gaps may be further off.", "relaxation_energies": "Missed. 20 were too large by 0.17 eV on average (53% of the measured mean), as an offset and not a factor, and the other hybrids' were larger still. In GaN about 0.07 eV of that comes from how the measured ones are defined. Changes within a host were good to 28%, and those over 0.1 eV had the right sign in 96% of pairs. Ten phonon energies were 37% too low, largely as they leave out the ions beyond the cell.", "light": "Missed. All 16 energies were too low, by 0.45 eV on average (17%; DD-r²SCAN's missed by 12% and HISS's by 11%) and by up to 1.3 in ZnO, though changes over 0.2 eV within a host all had the right sign. Ten widths in GaN were within 11% on average, but their order was unreliable.", "cross_sections": "Missed badly. 30 of 44 got a value. The 16 that release under three times their relaxation energy were off by a median factor of 10, and by up to 10⁵. The other 14 were off by a median factor of about 6,000, and by up to 10¹⁰ or more, nearly all too low, as were all 7 at attractive centres.", "barriers": "Missed. The cross-sections' own had a value for only 11, which missed by 0.02 eV on average, or as much as their size. Of the 16 classical barriers on the curves, 8 were under 0.1 eV, and the rest were 0.12 to 2.3 eV. So a high barrier or a small cross-section here doesn't show that the real capture is slow."}, "known_error": "A random sample, of 69 levels of 25 defects, was repeated in HSE06 in a cell about twice as large, at one k-point. In gaps over 2 eV the levels moved by 0.3% of the gap on average, the relaxation energies by 1.5% of their mean and the barriers by 5% of theirs. In narrower gaps those were 1.3%, 7% and 27%, the last mostly in a few cases. Cross-sections typically moved under twofold, but at worst by over 10⁵ (in Ge). By the later, fuller set of those repeats, about one in nine distances between the minima, and one in seven Huang–Rhys factors, moved by 10% or more. Searching 26 crossings in all coordinates changed their barriers by about 20% of their mean, and lowered 5 by over 0.1 eV. In a small cell, VASP's HSE06 repeated 172 sums of the two relaxation energies to 0.3% of their mean in the wider gaps, and to 0.5% in the narrower. In one more it ended in another electronic state, and was 55% higher. A barrier that rests on an extended curve is rough. Searching 61 defects again, with three times the random moves, found a lower state at 7 of their 183 stable charges (4%).", "definitions": "Q is the mass-weighted distance along the straight line from the higher charge's minimum (x = 0) to the lower's (x = 1). A charge's relaxation energy is its energy at the other's structure above its own minimum. Its phonon energy is from the cell's curvature along Q about that minimum, and its Huang–Rhys factor counts the phonons in its relaxation. A barrier on the curves is the least classical energy at which the two states meet, with the carrier at its band's edge. Tunnelling or a crossing off the line can make a real activation energy far lower, and a repulsive centre's field adds to it. Marcus's is (released − λ)²/4λ, for the mean relaxation energy λ, where the two are within twofold. A capture is inverted if it releases more than the final charge's relaxation energy. Light's energies are vertical ones, between the level and that band's edge. They're given where they lie in the gap and both charges keep the carrier on the defect, and don't show that it glows. A width is at half height, for a Gaussian. It takes one vibration along the line for all those in the cell, and so is narrower than they would give wherever soft and stiff ones both take part. A cross-section is for direct capture by many phonons alone, into one final structure, and is the coefficient over √(3kT/m), with the density-of-states mass. It leaves out capture through excited or hydrogen-like states, other vibrations, Auger capture and light, so a real one can be far larger. The carrier is taken to be in its band, though many oxides trap holes by themselves. A host's atom between the sites, with an empty site beside it, has sometimes just swung aside by about 1 Å, with its bonds whole. A small v is a vacancy.", "notes_with_values_in_HSE06_unless_they_name_another_method": ["In this host HSE06 traps a hole with no defect, about 0.11 eV from its band's edge. So a defect binds one only by as much as its level is deeper than that."], "band_gap_eV": {"HSE06": 5.72, "DD-r²SCAN": 6.58, "HISS": 6.58, "r²SCAN": 4.59}, "level_above_valence_band_eV": {"HSE06": 1.03, "DD-r²SCAN": 1.51, "HISS": 1.53, "r²SCAN": 0.4}, "distance_between_the_minima_u½Å": {"HSE06": 3.38, "DD-r²SCAN": 3.53, "HISS": 3.59, "r²SCAN": 3.18}, "longest_move_of_an_atom_Å": {"HSE06": 0.27, "DD-r²SCAN": 0.26, "HISS": 0.26, "r²SCAN": 0.25}, "part_of_each_relaxation_energy_from_ions_beyond_the_cell_eV": 0.28, "states": [{"charge": 1, "net_spin_μB": 1, "structure_in_HSE06": "One F lies between the sites, with 5 O at 2.09 to 2.53 Å and 3 Hf at 2.23 to 2.43 Å. One Nb lies on a 7-fold site of Hf, with 7 O at 1.90 to 2.28 Å. Those two atoms are 3.56 Å apart.", "relaxation_is_a_rough_one_from_an_extended_curve_in": "HSE06, DD-r²SCAN and r²SCAN", "relaxation_energy_eV": {"HSE06": 1.38, "DD-r²SCAN": 1.51, "HISS": 1.59, "r²SCAN": 1.18}, "phonon_energy_meV": {"HSE06": 29, "DD-r²SCAN": 29, "HISS": 30, "r²SCAN": 28}, "Huang_Rhys_factor": {"HSE06": 41.0, "DD-r²SCAN": 45.0, "HISS": 47.0, "r²SCAN": 36.0}}, {"charge": 0, "net_spin_μB": 0, "structure_in_HSE06": "One F lies between the sites, with 3 Hf at 2.13 to 2.47 Å and 6 O at 2.26 to 2.57 Å. One Nb lies on a 7-fold site of Hf, with 7 O at 1.88 to 2.26 Å. Those two atoms are 3.57 Å apart.", "relaxation_energy_eV": {"HSE06": 1.67, "DD-r²SCAN": 1.73, "HISS": 1.79, "r²SCAN": 1.5}, "phonon_energy_meV": {"HSE06": 33, "DD-r²SCAN": 32, "HISS": 32, "r²SCAN": 33}, "Huang_Rhys_factor": {"HSE06": 46.0, "DD-r²SCAN": 48.0, "HISS": 50.0, "r²SCAN": 41.0}}], "electron_capture": {"reaction": "Nb_Hf–F_i(+1) + e⁻ → Nb_Hf–F_i(0)", "centre": "attractive", "energy_released_eV": {"HSE06": 4.69, "DD-r²SCAN": 5.07, "HISS": 5.05, "r²SCAN": 4.19}, "Marcus's_barrier_eV": {"HSE06": 1.64, "DD-r²SCAN": 1.85, "HISS": 1.67, "r²SCAN": 1.5}, "emitted_light_eV": {"HSE06": 3.02, "DD-r²SCAN": 3.34, "HISS": 3.26, "r²SCAN": 2.68}, "its_width_at_0_K_eV": {"HSE06": 0.62, "DD-r²SCAN": 0.62, "HISS": 0.63, "r²SCAN": 0.61}, "doubts_on_the_cross_section": "An attractive centre often captures much faster through its hydrogen-like states.", "direct_multiphonon_cross_section_at_300_K_cm²": {"HSE06": "under 1e-24", "DD-r²SCAN": "under 1e-24", "HISS": "under 1e-24", "r²SCAN": "under 1e-24"}, "in_HSE06": {"coupling_eV_per_u½Å": 0.0045, "coupling_taken_at": "Nb_Hf–F_i(+1)", "Sommerfeld_factor_at_300_K": 10.0}}, "hole_capture": {"reaction": "Nb_Hf–F_i(0) + h⁺ → Nb_Hf–F_i(+1)", "centre": "neutral", "energy_released_eV": {"HSE06": 1.03, "DD-r²SCAN": 1.51, "HISS": 1.53, "r²SCAN": 0.4}, "barrier_rests_on_an_extended_curve_in": "HSE06, DD-r²SCAN and r²SCAN", "barrier_on_the_curves_eV": {"HSE06": 0.03, "DD-r²SCAN": 0.0, "HISS": 0.0}, "Marcus's_barrier_eV": {"HSE06": 0.04, "DD-r²SCAN": 0.0, "HISS": 0.0, "r²SCAN": 0.17}, "absorbed_light_that_frees_the_carrier_eV": {"HSE06": 2.7, "DD-r²SCAN": 3.24, "HISS": 3.32, "r²SCAN": 1.9}, "doubts_on_the_cross_section": "A value over 1.4e-14 cm² passes what s-wave scattering allows at 300 K, so it only shows that the capture is very fast.", "direct_multiphonon_cross_section_at_300_K_cm²": {"HSE06": 6e-15, "DD-r²SCAN": 1.7e-14, "HISS": 1.7e-14, "r²SCAN": 6.6e-17}, "its_range_among_the_hybrids_in_decades": 0.5, "in_HSE06": {"coupling_eV_per_u½Å": 0.02, "coupling_taken_at": "Nb_Hf–F_i(+1)", "Sommerfeld_factor_at_300_K": 1.0, "coefficient_at_300_K_cm³_per_s": 3.9e-08, "cross_section_cm²": {"150 K": 7.6e-15, "450 K": 5.1e-15}, "its_activation_energy_near_300_K_eV": -0.01}}, "agreement_between_methods": {"the_level_lies": {"in the gap's lower half": "HSE06, DD-r²SCAN, HISS and r²SCAN"}, "the_lower_barrier_on_the_curves_is": {"the hole's": "HSE06, DD-r²SCAN, HISS and r²SCAN"}, "the_electron's_capture_is": {"inverted": "HSE06, DD-r²SCAN, HISS and r²SCAN"}, "the_hole's_capture_is": {"not inverted": "HSE06, HISS and r²SCAN", "inverted": "DD-r²SCAN"}, "range_of_λ_among_the_hybrids_as_percent_of_its_mean": 10}, "atoms_in_HSE06": {"orbital_that_takes_the_carrier": "By Löwdin's projections at x = 0.5 and one k-point, which can make like atoms differ, it has 59% on O5 (mostly p), 18% on O12 (mostly p) and 7% on F1 (mostly p), and 6% on the half of the atoms that is furthest from the defect.", "bonds_and_near_distances_that_change_most_Å_from_+1_to_0": ["O5–O12 2.23 → 2.47", "Hf2–F1 2.368 → 2.135", "Hf1–O5 2.197 → 2.045", "Hf3–O5 2.225 → 2.087", "O11–Hf1 2.176 → 2.315", "O12–Hf5 2.149 → 2.055", "Hf4–O10 2.220 → 2.302"], "columns": "atom | place at x = 0, in Å from the defect's middle | move to x = 1, in Å | moments at x = 0 and 1, in μB | Bader charges likewise", "nearest_atoms": ["F1 | -0.87 1.27 -0.89 | -0.06 0.12 0.23 | 0.09 0.00 | -0.77 -0.81", "Nb1 | 0.87 -1.27 0.89 | 0.00 0.00 0.00 | 0.00 0.00 | 2.94 2.93", "O1 | -0.80 -0.38 0.78 | 0.01 -0.02 0.02 | 0.00 0.00 | -1.25 -1.24", "O3 | 0.17 -1.87 -0.95 | 0.01 -0.01 0.01 | 0.00 0.00 | -1.30 -1.30", "O4 | 1.52 0.19 2.17 | 0.00 0.01 0.01 | 0.00 0.00 | -1.36 -1.36", "O5 | -0.09 0.25 -2.54 | -0.03 0.06 0.08 | 0.67 0.00 | -0.89 -1.33", "O6 | 2.42 -2.30 -0.10 | 0.01 -0.01 0.00 | 0.00 0.00 | -1.36 -1.37", "O7 | 2.00 -2.23 2.44 | 0.00 0.00 0.00 | 0.00 0.00 | -1.37 -1.37", "Hf1 | -1.56 -0.81 -1.29 | 0.07 0.10 -0.04 | 0.01 0.00 | 2.80 2.79", "O8 | 1.92 0.30 -0.38 | 0.00 -0.02 0.01 | 0.00 0.00 | -1.39 -1.39", "Hf2 | -1.95 1.39 1.22 | 0.00 0.02 0.01 | 0.00 0.00 | 2.80 2.80", "Hf3 | 1.31 1.82 -1.80 | -0.08 -0.06 0.00 | 0.01 0.00 | 2.79 2.79", "O9 | 0.26 3.46 -1.14 | 0.01 0.01 -0.01 | 0.00 0.00 | -1.34 -1.35", "O10 | -2.18 2.93 -2.77 | 0.00 -0.01 0.02 | 0.00 0.00 | -1.41 -1.41", "Hf4 | -1.18 1.41 -4.04 | 0.06 -0.08 0.02 | 0.00 0.00 | 2.77 2.76", "O11 | -2.62 -2.33 -0.15 | -0.01 -0.01 0.01 | 0.00 0.00 | -1.40 -1.40", "O12 | 0.10 -0.06 -4.74 | 0.02 0.03 -0.15 | 0.18 0.00 | -1.26 -1.34", "Hf5 | -0.70 -0.79 -6.60 | 0.01 0.01 -0.03 | 0.01 0.00 | 2.77 2.77"]}, "curves_in_HSE06": {"columns": "x | Q in u½Å | the cell's energy in eV above its own minimum, of Nb_Hf–F_i(+1) | of Nb_Hf–F_i(0). Brackets mark a point that the curve leaves out, as one charge's electrons are changing their state there or before it, and a dash one that wasn't obtained.", "points": ["-1.42 | -4.82 | 2.613 | (7.449)", "-1.06 | -3.59 | 1.410 | 5.643", "-0.70 | -2.38 | 0.608 | 3.942", "-0.35 | -1.18 | 0.147 | 2.500", "0.00 | 0.00 | 0.000 | 1.391", "0.25 | 0.85 | 0.073 | 0.791", "0.50 | 1.69 | 0.284 | 0.357", "0.75 | 2.54 | 0.620 | 0.091", "1.00 | 3.38 | (1.016) | 0.000", "1.31 | 4.44 | (1.192) | 0.148", "1.63 | 5.50 | – | 0.612", "1.94 | 6.55 | – | 1.416", "2.25 | 7.60 | – | 2.622"]}, "host_crystal": {"primitive_cell_Å": ["5.1136 0.0000 -0.0068", "0.0000 5.1816 0.0000", "-0.8647 0.0000 5.2237"], "supercell_matrix": [[-1, 2, -1], [1, 2, 1], [2, -1, -1]], "nearest_image_Å": 12.4, "means_over_directions_in_r²SCAN": {"optical_permittivity": 4.55, "static_permittivity": 17.6, "mean_longitudinal_optical_phonon_meV": 83}, "masses_of_one_band_and_valley_in_HSE06": {"electron": {"density_of_states": 1.6, "harmonic_mean": 1.3}, "hole": {"density_of_states": 3.1, "harmonic_mean": 2.7}}}, "run_times": ["HSE06 relaxation and search for lower electronic states in our DFT code, 3 runs (145 atoms): 30 to 36 s each on one H100.", "HSE06 in our DFT code: both charges' relaxations, the points of both curves, and the searches for lower electronic states (145 atoms): 267 s on one H100.", "HSE06 relaxation of the perfect supercell, and band edges in the primitive cell, in our DFT code (144 atoms): 19 s on one H200.", "HSE06 electron–phonon couplings with the band edges in our DFT code (145 atoms): 122 s on one H100.", "DD-r²SCAN in our DFT code: both charges' relaxations, the points of both curves, and the searches for lower electronic states (145 atoms): 323 s on one H100.", "DD-r²SCAN relaxation of the perfect supercell, and band edges in the primitive cell, in our DFT code (144 atoms): 26 s on one H200.", "HISS in our DFT code: both charges' relaxations, the points of both curves, and the searches for lower electronic states (145 atoms): 409 s on one H100.", "HISS relaxation of the perfect supercell, and band edges in the primitive cell, in our DFT code (144 atoms): 49 s on one H200.", "r²SCAN in our DFT code: both charges' relaxations, the points of both curves, and the searches for lower electronic states (145 atoms): 1,533 s on 32 vCPUs (AMD EPYC 9755).", "r²SCAN relaxation of the perfect supercell, and band edges in the primitive cell, in our DFT code (144 atoms): 21 s on 32 vCPUs (AMD EPYC)."]}